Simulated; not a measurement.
{"formula": "Ga4AlSb5", "space_group": "R3m", "property": "piezoelectric response", "method": {"name": "r²SCAN+rVV10, from the Berry phases and stresses of strained cells, the Born charges and the vibrations at Γ, at 0 K, with the response to a field in r²SCAN", "program": "dft", "known_error": "In our tests of r²SCAN on three crystals like wurtzite, d₃₃ was 2 to 20% from the measured one, and a soft crystal's coefficients, or those whose electrons' and atoms' parts largely cancel, can be much further off."}, "notes": ["The coefficients are the independent ones of one domain, in Voigt's notation, with x along a and y in the plane of a and b. e is for a held strain, and d for a free crystal.", "The values leave out spin–orbit coupling.", "The remaining notes are on the crystal's structure and ground state.", "Without spin–orbit coupling, a narrow gap in r²SCAN+rVV10 of a compound of Sb, Te, Hg or Tl can be too wide as well as too narrow.", "With spin–orbit coupling a gap in r²SCAN+rVV10 is usually too narrow, so it needn't be nearer the real one than the gap without."], "caution": "Some of these results are doubtful; see the notes after them.", "values": {"largest_longitudinal_e_C_per_m2": 0.22, "largest_longitudinal_d_pC_per_N": 2.6, "largest_shear_d_pC_per_N": 4.5, "size_of_hydrostatic_d_pC_per_N": 0.0, "largest_longitudinal_g_mV_m_per_N": 18.9, "largest_thickness_coupling_k2_percent": 0.3, "largest_shear_thickness_coupling_k2_percent": 0.6, "largest_clamped_film_e31f_C_per_m2": 0.19, "largest_harvesting_figure_GPa": 0.3, "e_C_per_m2": {"e15": 0.11, "e22": 0.16, "e31": 0.1, "e33": -0.21}, "d_pC_per_N": {"d15": 2.7, "d22": 1.8, "d31": 1.2, "d33": -2.4}, "elastic_constants_GPa": {"C11": 108, "C12": 33.6, "C13": 27.3, "C33": 114, "C44": 30.3, "C14": -9.1}}, "structure": {"cell": {"a": 4.325, "c": 52.961}, "sites": [["Ga", "3a", 0, 0, 0], ["Ga", "3a", 0, 0, 0.2004], ["Ga", "3a", 0, 0, 0.3998], ["Ga", "3a", 0, 0, 0.6002], ["Al", "3a", 0, 0, 0.8], ["Sb", "3a", 0, 0, 0.0499], ["Sb", "3a", 0, 0, 0.2503], ["Sb", "3a", 0, 0, 0.4498], ["Sb", "3a", 0, 0, 0.6501], ["Sb", "3a", 0, 0, 0.8504]], "relaxed_in": "r²SCAN+rVV10", "starting_structure": "a guess, made by putting other elements into another crystal's structure, and relaxing or resizing it with learned potentials"}, "ground_state": {"method": "r²SCAN+rVV10", "program": "dft", "energy_above_hull_meV_per_atom": 1, "magnetic_order": "none"}, "notes_on_the_results": {"notes": ["The longitudinal e is largest in size along (x, y, z) = (0.00, 0.94, 0.33), at +0.22 C/m². Of that, +0.72 comes from the electrons with the atoms held, and −0.50 from the atoms' shifts, to which the vibration at 224 cm⁻¹ (63% Ga and 37% Sb, by kinetic energy) gives −0.31.", "A plate's most nearly longitudinal thickness vibration has a coupling k² of up to 0.3%, with the plate's normal along (x, y, z) = (0.00, 0.94, 0.34). Along it, the static permittivity with the cell held is 15.2, and the stiffness against stretching is 114 GPa. A shear thickness vibration's k² is up to 0.6%, with the normal along a. Its motion is along (x, y, z) = (0.00, 0.82, −0.57), with an e of 0.19 C/m² in size and a stiffness at zero field of 43.4 GPa. The static permittivity along that normal is 15.3.", "In a film that its substrate holds in the plane, the transverse coefficient e₃₁,f, which is the charge on its faces for a stretch in the plane, is up to 0.19 C/m² in size, with the film's normal along (x, y, z) = (0.00, −0.81, 0.58). With that normal, e₃₁,f is −0.19 C/m² for a stretch along (x, y, z) = (0.00, 0.58, 0.81), against +0.19 for one across that. Of the −0.19, −0.63 comes from the electrons with the atoms held, and +0.44 from the atoms' shifts. The harvesting figure e₃₁,f²/ε is up to 0.3 GPa, with the normal along (x, y, z) = (0.00, −0.81, 0.58), where the film's relative permittivity is 15.2.", "In size, the largest longitudinal d is 2.6 pC/N, along (x, y, z) = (0.00, 0.94, 0.34). The largest voltage coefficient g of a plate with electrodes on its faces, which is d over the free crystal's permittivity, both along its normal, is 18.9 mV m/N, along (x, y, z) = (0.00, 0.94, 0.34). The largest shear coefficient of any cut is 4.5 pC/N in size, with the field along a, and the shear in a plane that contains the field. The hydrostatic coefficient, which is the polarisation that an equal pressure on all sides gives, is 0.0 pC/N in size. For a field along the polar axis, in whichever sense gives the larger result, the least of the three principal strain coefficients is −1.2 pC/N.", "The electrons' and the atoms' parts largely cancel, so e and the figures that follow from it are rough."]}, "run_times": {"this_property": ["r²SCAN+rVV10 finite-difference Γ-point phonons with their ground state (10 atoms, 169 k-points): 2.5 min on 16 vCPUs (Intel Xeon).", "r²SCAN DFPT permittivity and Born charges with their ground state (10 atoms, 169 k-points, 169-point k-mesh for the density and further k-points of its own for the field's response): 2.5 min on 16 vCPUs (AMD EPYC).", "r²SCAN+rVV10 single point with Berry-phase polarisation, 5 runs (10 atoms, 11×11×11 k-mesh): 2.6 to 5.7 min each on 16 vCPUs (AMD EPYC), summing to 20 min.", "Together these used 6.8 vCPU-hours."]}}